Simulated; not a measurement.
{"formula": "Ce2TeSe3", "space_group": "Pma2", "property": "Bader charges", "method": {"name": "r²SCAN+rVV10, with Bader's analysis of the density", "program": "our DFT code", "known_error": "In our tests on over 100 crystals, our DFT code's and VASP's mean charges of an element differed by 0.01 e in the median, and by about 0.3 e at most, in perchlorates, where our DFT code's match a calculation with all the electrons."}, "notes": ["Sites are numbered by element in the order of the structure's list, and are given only where an element's atoms differ by 0.05 e or more.", "A Bader charge is not an oxidation state: in a salt it's usually smaller, and in an alloy it also counts how the atoms share the space.", "Our own script averages the atoms' charges, and gives any maximum of the density on a bond between two like atoms of a non-metal or metalloid to those atoms.", "Electrons between the atoms, as in an electride, count as an atom's unless the density has a maximum there.", "The values leave out spin–orbit coupling.", "The remaining notes are on the crystal's structure and ground state.", "r²SCAN leaves the 4f electron of trivalent Ce at the Fermi level, which can make an insulator a metal. A partly filled 4f shell has several states in r²SCAN, and a calculation can end in one that is up to 0.1 eV per atom above the lowest.", "r²SCAN+rVV10 can give a metal moments that are too large, or that the real one lacks, and can choose the wrong order."], "caution": "The crystal's structure or ground state is in some doubt; see the notes after the results.", "structure": {"cell": {"a": 8.614, "b": 4.271, "c": 8.658}, "sites": [["Ce", "2a", 0, 0, 0], ["Ce", "2c", 0.25, 0.4763, 0.428], ["Te", "2b", 0, 0.5, 0.7146], ["Se", "2a", 0, 0, 0.3479], ["Se", "2c", 0.25, 0.4895, 0.079], ["Se", "2c", 0.25, 0.9208, 0.7122]], "relaxed_in": "r²SCAN+rVV10", "starting_structure": "a calculated one from the Open Quantum Materials Database"}, "values": {"mean_charges_e": {"Ce": 1.77, "Te": -0.34, "Se": -1.07}, "charges_of_unlike_sites_e": {"Se1": -1.22, "Se2": -1.22, "Se3": -0.75}, "mean_basin_volumes_Å3": {"Ce": 20.7, "Te": 29.1, "Se": 29.6}}, "ground_state": {"method": "r²SCAN+rVV10", "program": "our DFT code", "energy_above_hull_meV_per_atom": 35, "magnetic_order": "ferromagnetic", "kind_of_order_is_decided_in_this_method": false}, "notes_on_the_results": {"notes": ["The remaining notes are on the crystal's structure and ground state.", "The crystal's relaxation began in space group Pc with 12 atoms in the primitive cell, and ended within 0.03 Å of the higher symmetry of space group Pma2.", "The magnetic order is undecided, since the lowest states are too close to rank with confidence."]}, "run_times": {"this_property": ["Our DFT code, r²SCAN+rVV10 single point with Bader charges (12 atoms, 256 k-points, spin-polarised): 29 min on 16 vCPUs (AMD EPYC)."]}}